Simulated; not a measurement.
{"formula": "Sr2Pt4ZnAl3", "space_group": "P-4m2", "property": "Bader charges", "method": {"name": "r²SCAN, with Bader's analysis of the density", "program": "our DFT code", "known_error": "In our tests on over 100 crystals, our DFT code's and VASP's mean charges of an element differed by 0.01 e in the median, and by about 0.3 e at most, in perchlorates, where our DFT code's match a calculation with all the electrons."}, "notes": ["Sites are numbered by element in the order of the structure's list, and are given only where an element's atoms differ by 0.05 e or more.", "A Bader charge is not an oxidation state: in a salt it's usually smaller, and in an alloy it also counts how the atoms share the space.", "Our own script averages the atoms' charges, and gives any maximum of the density on a bond between two like atoms of a non-metal or metalloid to those atoms.", "Electrons between the atoms, as in an electride, count as an atom's unless the density has a maximum there.", "The values leave out spin–orbit coupling."], "structure": {"cell": {"a": 4.414, "c": 10.097}, "sites": [["Sr", "2g", 0, 0.5, 0.2483], ["Pt", "1a", 0, 0, 0], ["Pt", "1b", 0.5, 0.5, 0], ["Pt", "2g", 0, 0.5, 0.6308], ["Zn", "1c", 0.5, 0.5, 0.5], ["Al", "1d", 0, 0, 0.5], ["Al", "2g", 0, 0.5, 0.8802]], "relaxed_in": "r²SCAN", "starting_structure": "a calculated one from the Alexandria database"}, "values": {"mean_charges_e": {"Sr": 1.43, "Pt": -2.17, "Zn": 0.34, "Al": 1.82}, "charges_of_unlike_sites_e": {"Pt1": -1.96, "Pt2": -1.97, "Pt3": -2.37, "Al1": 1.67, "Al2": 1.9}, "mean_basin_volumes_Å3": {"Sr": 17.7, "Pt": 31.0, "Zn": 14.4, "Al": 7.7}}, "ground_state": {"method": "r²SCAN", "program": "our DFT code", "energy_above_hull_meV_per_atom": 1, "magnetic_order": "none"}, "run_times": {"this_property": ["Our DFT code, r²SCAN single point with Bader charges (10 atoms, 432 k-points): 36 s on 4 vCPUs (AMD EPYC)."]}}